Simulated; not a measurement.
{"formula": "LiInTe2", "space_group": "I-42d", "property": "an insulator's quasiparticle gap, with spin–orbit coupling", "method": {"name": "G₀W₀ with spin–orbit coupling, starting from the crystal as relaxed in r²SCAN+rVV10", "program": "dft", "run_in": "G₀W₀ with spin–orbit coupling", "as_run": ["G₀W₀ from r²SCAN, by the DFT code, on the structure that r²SCAN+rVV10 relaxed in the DFT code, with the screening's full dependence on frequency and without phonons. Each band edge is then moved as spin–orbit coupling moves it in r²SCAN."], "by_quantity": ["band gap, least direct gap: G₀W₀ from r²SCAN, plus r²SCAN's shift by spin–orbit coupling"], "in_general": "One step of many-body perturbation theory corrects the band edges, usually r²SCAN's. With elements beyond Ni, each then moves as spin–orbit coupling moves it in r²SCAN. Excitons and phonons are left out. On 23 heavy-atom crystals it missed measured gaps by 0.2 eV on average and 0.9 at worst, mostly too wide. Beyond those, CsF's was 0.8 too narrow. Copper's filled d levels make gaps about 1 eV too narrow, probably partly because our basis is incomplete. The DFT code calculates the quasiparticle levels, and r²SCAN's with and without the coupling. Our own scripts extrapolate the first in plane waves and k-points, interpolate them onto the crystal's denser bands, and add the coupling's effect.", "caveats": ["No parameter was fitted to measurement, but r²SCAN is G₀W₀'s usual start here because it came nearest to measured gaps in tests, which may have included this crystal."]}, "notes": ["G₀W₀ from r²SCAN, by the DFT code, on the structure that r²SCAN+rVV10 relaxed in the DFT code, with the screening's full dependence on frequency and without phonons. Each band edge is then moved as spin–orbit coupling moves it in r²SCAN."], "values": {"band_gap_by_G₀W₀_plus_r²SCAN's_shift_by_spin–orbit_coupling_in_eV": 2.49, "least_direct_gap_by_G₀W₀_plus_r²SCAN's_shift_by_spin–orbit_coupling_in_eV": 2.49, "excess_of_the_least_direct_gap_over_the_band_gap_by_G₀W₀_plus_r²SCAN's_shift_by_spin–orbit_coupling_in_eV": 0}, "structure": {"cell": {"a": 6.441, "c": 12.598}, "sites": [["Li", "4a", 0, 0, 0], ["In", "4b", 0, 0, 0.5], ["Te", "8d", 0.2422, 0.25, 0.125]], "relaxed_in": "r²SCAN+rVV10", "starting_structure": "a calculated one from the Materials Project"}, "notes_on_the_results": {"notes": ["Band gap in G₀W₀, with spin–orbit coupling: 2.49 eV, direct, at Γ. Without the coupling the band gap is 2.74 eV. The steps and the error that follow are of that gap.", "In r²SCAN without rVV10, G₀W₀'s two edge states lie 1.97 eV apart. With bare exact exchange in place of r²SCAN's exchange and correlation they would lie 7.3 eV apart, so screening takes back 4.6 eV. The quasiparticles' weights Z are 0.77 at the top and 0.79 at the bottom.", "Convergence: 32 k-points, with the screening and the empty bands cut off at 100 eV, give an unconverged 2.70 eV. Extrapolating the mesh, from 16 and 32 points, changes that by +0.03 eV. Extrapolating the basis, by runs with harder PAW files and cutoffs of up to 260 eV on a coarser mesh, and by a remainder that is fitted to higher cutoffs in small cells, changes it by +0.01 eV. The numerical error is about ±0.06 eV, mostly from the basis."], "on_the_method": {"caveats": ["The numerical error is about ±0.06 eV, mostly from the basis."], "uncertainty_of_the_calculation": {"band gap": "0.06 eV"}}}, "run_times": {"this_calculation": ["G₀W₀@r²SCAN quasiparticle energies with their ground state, 5 runs (8 atoms): from 13 s (4 k-points, 641 bands, 100 eV screening cutoff) to 55 s (32 k-points, 641 bands, 100 eV screening cutoff) on 4 vCPUs (AMD EPYC), summing to 2.7 min.", "G₀W₀@r²SCAN quasiparticle energies with their ground state (8 atoms, 4 k-points, 2,544 bands, 260 eV screening cutoff): 81 s on 16 vCPUs (Intel Xeon).", "r²SCAN+rVV10 single point with band energies (8 atoms, 32 k-points, bands at 5 k-points): 14 s on 4 vCPUs (Intel Xeon Platinum 8259CL).", "r²SCAN single point, 2 runs (8 atoms): 10 s (32 k-points) and 13 s (147 k-points) on 4 vCPUs (Intel Xeon).", "r²SCAN single point with band energies, 2 runs (8 atoms, 32 k-points): 7 s (bands at 3 k-points) and 23 s (bands at 39 k-points) on 4 vCPUs (Intel Xeon).", "r²SCAN+SOC single point with band energies (8 atoms, 32 k-points, with a search for the band edges over many further k-points): 27 s on 4 vCPUs (AMD EPYC 9R45).", "Together these used 39 vCPU-minutes."]}}